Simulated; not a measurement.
{"formula": "CsCu2TaSe4", "space_group": "Ama2", "property": "Bader charges", "method": {"name": "r²SCAN+rVV10, with Bader's analysis of the density", "program": "our DFT code", "known_error": "In our tests on over 100 crystals, our DFT code's and VASP's mean charges of an element differed by 0.01 e in the median, and by about 0.3 e at most, in perchlorates, where our DFT code's match a calculation with all the electrons."}, "notes": ["Sites are numbered by element in the order of the structure's list, and are given only where an element's atoms differ by 0.05 e or more.", "A Bader charge is not an oxidation state: in a salt it's usually smaller, and in an alloy it also counts how the atoms share the space.", "Our own script averages the atoms' charges, and gives any maximum of the density on a bond between two like atoms of a non-metal or metalloid to those atoms.", "The values leave out spin–orbit coupling.", "The remaining notes are on the crystal's structure and ground state.", "r²SCAN+rVV10 puts Cu's and Ag's filled d levels too high, so such a compound's gap is typically 0.6 to 1.1 eV too narrow, and can close."], "structure": {"cell": {"a": 7.754, "b": 19.65, "c": 5.698}, "sites": [["Cs", "4b", 0.25, 0.184, 0], ["Cu", "4a", 0, 0, 0.2633], ["Cu", "4b", 0.25, 0.3977, 0.2497], ["Ta", "4b", 0.25, 0.3952, 0.7502], ["Se", "4b", 0.25, 0.2973, 0.498], ["Se", "4b", 0.25, 0.4974, 0.5037], ["Se", "8c", 0.0036, 0.1031, 0.498]], "relaxed_in": "r²SCAN+rVV10", "starting_structure": "a calculated one from the Open Quantum Materials Database"}, "values": {"mean_charges_e": {"Cs": 0.82, "Cu": 0.34, "Ta": 1.72, "Se": -0.81}, "charges_of_unlike_sites_e": {"Se1": -0.92, "Se2": -0.72, "Se3": -0.79}, "mean_basin_volumes_Å3": {"Cs": 37.7, "Cu": 14.7, "Ta": 15.0, "Se": 33.7}}, "ground_state": {"method": "r²SCAN+rVV10", "program": "our DFT code", "energy_above_hull_meV_per_atom": 0, "magnetic_order": "none"}, "run_times": {"this_property": ["Our DFT code, r²SCAN+rVV10 single point with Bader charges (16 atoms, 120 k-points): 55 s on 16 vCPUs (Intel Xeon)."]}}